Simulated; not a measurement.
{"formula": "La2Rh3ZnSi4", "space_group": "P-4m2", "property": "orbital make-up of the electronic states", "method": {"name": "r²SCAN, with Löwdin's projections of the states", "program": "our DFT code", "known_error": "In our tests on 61 crystals, our DFT code and VASP agreed within 0.05 eV on a centre and 1 point on a share nine times in ten, but another choice of orbitals often changes a share by 10 to 60% of itself, and typically moves a centre by 0.1 eV, or by 0.3 for an early metal's d and 0.7 for a metal's p."}, "notes": ["Our DFT code projects the states on free atoms' orbitals, made orthogonal by Löwdin's method, and our own script averages over energy, so counts and shares are approximate.", "A shell's centre is the mean energy of the middle 80% of its filled states, over all its element's atoms, and its marks are the means around their 10% and 90% points. Its count includes its share of the bonds, so a formally empty shell has one too.", "In our tests against measurement (in arXiv:1505.05245 and arXiv:2007.11150), r²SCAN put the d states of Zn and Cd 1.6 to 3.2 eV too high.", "Energies are from the Fermi level, and states are counted down to −12 eV, or −17 for La 5d, Zn 3d and Si 3p. A shell may have gaps between its marks, so its centre is a mean and needn't be a level. Weight in a distant band can pull a mark far out, and the centre too.", "Densities of states are of both spins, and are converged to about 5%, except beside narrow peaks and in dips. Those at the Fermi level are averaged over about 0.1 eV, so beside a steep edge they take in its tail.", "The rest of the states lies in shells that aren't named, such as most elements' outer s, or in no orbital, as between the atoms. Most metals' empty p shells aren't projected on, so their neighbours' counts and shares take in part of that weight.", "The d shell of La is wide enough to take in part of the neighbours' states, so its weight in the filled states and at the Fermi level can be too high.", "The f shell of La is empty in the free atom, so its count is mixed in from other states, and its weight in the filled states and at the Fermi level depends much on the projection."], "values": {"filled_shells": {"La 5d": {"electrons_per_atom": 2.3, "centre_eV": -2.66, "lower_mark_eV": -7.9, "upper_mark_eV": -0.3}, "La 4f": {"electrons_per_atom": 0.2, "centre_eV": -1.86, "lower_mark_eV": -5.4, "upper_mark_eV": -0.2}, "Rh 4d": {"electrons_per_atom": 8.4, "centre_eV": -2.79, "lower_mark_eV": -4.9, "upper_mark_eV": -1.0}, "Zn 3d": {"electrons_per_atom": 9.9, "centre_eV": -7.54, "lower_mark_eV": -8.1, "upper_mark_eV": -7.1}, "Si 3p": {"electrons_per_atom": 2.9, "centre_eV": -3.23, "lower_mark_eV": -6.7, "upper_mark_eV": -0.5}}, "states_at_the_fermi_level_per_eV_per_atom": 0.54, "mean_states_per_eV_per_atom_in_ranges_from_the_fermi_level": {"−1.5 to 0 eV": 0.66, "−0.3 to 0 eV": 0.71, "0 to 0.3 eV": 0.49, "0 to 1.5 eV": 0.36}, "shares_at_the_fermi_level_percent": {"Si 3p": 33, "Rh 4d": 31, "La 5d": 24, "La 4f": 3, "the rest": 9}, "states_at_the_fermi_level_per_eV_per_atom_of_its_element": {"La 5d": 0.65, "La 4f": 0.08, "Rh 4d": 0.56, "Zn 3d": 0.02, "Si 3p": 0.45}}, "structure": {"cell": {"a": 4.231, "c": 9.965}, "sites": [["La", "2g", 0, 0.5, 0.2533], ["Rh", "1a", 0, 0, 0], ["Rh", "2g", 0, 0.5, 0.62], ["Zn", "1b", 0.5, 0.5, 0], ["Si", "1c", 0.5, 0.5, 0.5], ["Si", "1d", 0, 0, 0.5], ["Si", "2g", 0, 0.5, 0.8638]], "relaxed_in": "r²SCAN", "starting_structure": "a calculated one from the Alexandria database"}, "ground_state": {"method": "r²SCAN", "program": "our DFT code", "energy_above_hull_meV_per_atom": 64, "magnetic_order": "none"}, "notes_on_the_results": {"notes": ["Within 1.5 eV of the Fermi level the density of states, per eV and atom and averaged over about 0.1 eV, is highest (0.78) at −0.35 eV. Within 1.5 eV of the Fermi level it is lowest (0.26) at +1.30 eV."]}, "run_times": {"this_property": ["Our DFT code, r²SCAN single point with density of states (10 atoms, 324 k-points, 1,792-point k-mesh for the density of states): 31 s on 16 vCPUs (AMD EPYC)."]}}